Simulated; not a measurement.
{"formula": "EuMgH4", "space_group": "Cmc2_1", "property": "lattice thermal conductivity", "of": {"temperature_K": 600}, "method": {"name": "the phonons' Boltzmann equation with three-phonon, four-phonon and isotope scattering but none by spins, and wave-like tunnelling between branches, on forces from r²SCAN", "program": "The DFT code, phono3py 4.13 and FourPhonon 1.3, with our own scripts for the force constants", "known_error": "In our tests near 300 K, some in PBEsol, crystals that were too anharmonic for this method or had imaginary modes came out at 0.3 to 4 times the measured value."}, "notes": ["The crystal is taken as perfectly ordered, and any mixing of its elements on one kind of site, as in a solid solution, would usually lower the conductivity, and greatly if their masses differ widely.", "The forces are those of the ferromagnetic state that was calculated, at 0 K. Heat that the spins carry is left out, and so is their scattering of phonons. That scattering would lower the lattice's part, above all where the spins are disordered. In our test at 300 K, MnF₂, MnO and MnTe, and NiO and Fe₂O₃ with a U, came out at 0.7 to 1.4 times their measured conductivities, but Cr₂O₃ at 3.4 times.", "Wavevectors q are in the reciprocal axes of the conventional cell.", "The remaining notes are on the crystal's structure and ground state.", "r²SCAN can make the volume of a compound of divalent Eu 5% too small.", "r²SCAN puts europium's filled 4f states too high, so the real gap may be much wider than r²SCAN's.", "r²SCAN can choose the wrong magnetic order, or give one to a crystal that really has none."], "caution": "Some of these results are doubtful; see the notes after them.", "values": {"conductivity_W_per_m_K": null}, "structure": {"cell": {"a": 3.863, "b": 13.105, "c": 5.542}, "sites": [["Eu", "4a", 0, 0.1516, 0], ["Mg", "4a", 0, 0.4163, 0.0505], ["H", "4a", 0, 0.068, 0.5965], ["H", "4a", 0, 0.2971, 0.2522], ["H", "4a", 0, 0.3322, 0.7725], ["H", "4a", 0, 0.4555, 0.4028]], "relaxed_in": "r²SCAN", "starting_structure": "a calculated one from the Materials Project"}, "ground_state": {"method": "r²SCAN", "program": "dft", "energy_above_hull_meV_per_atom": 0, "magnetic_order": "ferromagnetic"}, "notes_on_the_results": {"notes": ["The conductivity isn't settled, since in displacements as large as thermal motion's at 600 K the cubic forces are 30.4% of the harmonic ones, and we trust force constants of the lattice at rest only up to 30%. The fitted force constants give no imaginary phonon.", "Its phonons' widths are on average 22.3% of their frequencies, counting none as over 100%, where we trust this perturbation theory only up to 8%. The solution itself came to 1.50 W/(m K), as a mean over directions. That and the figures below may be far off, and count as no values. In our tests, crystals that were too anharmonic mostly came out at 0.4 to 0.9 times their measured conductivities, but CuI at 4 times. The force constants were fitted to the forces in 118 randomly displaced supercells, with Born charges found by perturbation theory with PBEsol+U, on the crystal as relaxed in that, with a U of 8.8 eV on Eu.", "By direction, the solution came to 2.15 W/(m K) along a, 1.09 along b and 1.25 along c.", "The heat capacity is 2.75 MJ/(m³ K). In displacements as large as classical thermal motion's, the cubic forces are 30% of the harmonic ones. The strongest bonds set that figure, which says little of a loosely held atom. Over all the modes, most of which carry little heat, the phonons' widths are on average 22.3% of their frequencies. Four-phonon collisions make 22% of the scattering of those that carry the heat.", "Half of the heat is carried by phonons below 47 cm⁻¹, and nine tenths below 249, in a spectrum that reaches 1461 and whose widest gap runs from 279 to 365. Half is carried by free paths of over 9.6 nm, in modes that hold 0.46% of the heat capacity. Half is carried by phonons that are faster than 2.7 km/s, and half by those that live longer than 3.8 ps. These medians follow whichever modes still carry the heat, so more scattering can raise them.", "By frequency, in steps of 100 cm⁻¹ from zero, the shares of the heat are 71, 7, 14, 0, 1, 0 and 1%, with 5% above 700. By branch, counted from the lowest at each wavevector, the first 6 carry 10, 40, 16, 2, 4 and 4%, and the other 30 together 25%.", "These are the 8 modes with the largest shares of the heat on this mesh of 702 wavevectors, each with its number of equivalent wavevectors, its frequency, speed and lifetime, and their joint share: branch 2 at q = (0, 1/3, 0), ×2, 24 cm⁻¹, 2.7 km/s, 50 ps, 7.1%; branch 2 at q = (0, 1/3, 1/9), ×4, 32 cm⁻¹, 2.8 km/s, 25 ps, 5.8%; branch 2 at q = (0, 0, 1/9), ×2, 22 cm⁻¹, 3.3 km/s, 33 ps, 4.9%; branch 1 at q = (1/13, 0, 0), ×2, 19 cm⁻¹, 2.7 km/s, 39 ps, 4.0%; branch 3 at q = (1/13, 0, 1/9), ×4, 47 cm⁻¹, 4.5 km/s, 7.8 ps, 4.0%; branch 2 at q = (1/13, 0, 0), ×2, 23 cm⁻¹, 3.3 km/s, 26 ps, 4.0%; branch 3 at q = (0, 0, 1/9), ×2, 25 cm⁻¹, 3.6 km/s, 13 ps, 2.4%; branch 2 at q = (1/13, 1/3, 0), ×4, 31 cm⁻¹, 2.9 km/s, 9.5 ps, 2.3%. The modes nearest Γ also stand for the longer waves that the mesh misses, so their shares, and those of the lowest frequencies, depend on the mesh. The four-phonon rates are sampled at random, so the lifetime and share of a mode that is scattered mostly that way can be far off.", "It would be 36% higher without four-phonon scattering, 1% higher with one isotope of each element, and the same by relaxation times, which treat every collision as resisting the flow. Tunnelling between modes gives 34% of it, or 0.52 W/(m K), which is left out of the shares of the heat above. Our own correction for the longest sound waves, which phono3py's mesh samples poorly, gives 11% of the conductivity. In grains of 100 nm, whose walls scatter every phonon, it is 1.28 W/(m K), or 85% as much. That includes 0.52 W/(m K) of tunnelling, which was calculated again with the walls' scattering added to the modes' widths. Of the heat in those grains, tunnelling aside, half is carried below 58 cm⁻¹ and nine tenths below 265, and the lowest three branches carry 56%. With tunnelling, the conductivity within such a grain is 1.92 W/(m K) along a, 0.88 along b and 1.05 along c. Tunnelling isn't calculated again for the mean values without four-phonon scattering and with one isotope of each element, but is held at 0.52 W/(m K).", "By the fitted force constants, the lowest optical mode at Γ is 71 cm⁻¹, moving the atoms mostly along b, with 97% of its kinetic energy on Eu; and the lowest mode of the waves that double the cell, at q = (1/2, 1/2, 1/2), is 26 cm⁻¹, with 95% of its kinetic energy on Eu. Under 40 cm⁻¹ the fit can be off by tens of cm⁻¹, and can hide a weak instability. A mode can be low because its atoms are heavy, so these shares needn't show which atom is held most loosely.", "At 600 K its phonons are strongly damped. Heat then also shifts their frequencies, which is left out, and can change the value by a third or more. Hydrogen's zero-point motion is large, and its effect on the force constants is left out. In our test, r²SCAN gave LiH 1.5 times its measured conductivity, and NaH 3 times a pressed pellet's.", "A separate calculation of its harmonic spectrum, by frozen waves, found no imaginary mode at its own wavevectors.", "The remaining notes are on the crystal's structure and ground state.", "Learned potentials relaxed some other structures of this formula and put them higher, and DFT didn't calculate them, so one may still be lower."]}, "run_times": {"this_property": ["Drawing of randomly displaced supercells: 2 s on 4 vCPUs (AMD EPYC).", "r²SCAN single point, 122 runs (spin-polarised): from 17 s (36 atoms, 36 k-points) to 95 s (60 atoms, 4×4×4 k-mesh) on 16 vCPUs (AMD EPYC), summing to 82 min.", "PBEsol+U single point, 2 runs (12 atoms, spin-polarised): 11 s (72 k-points) and 27 s (320 k-points) on 4 vCPUs (AMD EPYC).", "PBEsol+U relaxation (12 atoms, 72 k-points, spin-polarised, 6 steps): 23 s on 4 vCPUs (AMD EPYC).", "PBEsol+U single point with band energies (12 atoms, 320 k-points, bands at 84 k-points, spin-polarised): 13 s on 16 vCPUs (AMD EPYC).", "PBEsol+U single point with band energies (12 atoms, 320 k-points, bands at 18 k-points, spin-polarised): 16 s on 4 vCPUs (AMD EPYC).", "PBEsol+U DFPT permittivity and Born charges with their ground state (12 atoms, 135 k-points, further k-points of its own for the field's response, spin-polarised): 22 s on 16 vCPUs (AMD EPYC).", "phono3py and FourPhonon, phonon Boltzmann transport with three-phonon scattering and randomly sampled four-phonon processes, after a fit of force constants to given forces (12 atoms, 702 three-phonon q-points): 4.7 min on 16 vCPUs (AMD EPYC).", "Together these used 23 vCPU-hours."]}}